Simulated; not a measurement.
{"formula": "K2Np2VS6", "space_group": "C2/m", "property": "refractive index and optical absorption", "method": {"name": "r²SCAN+rVV10 by independent particles, moved to HSE06's gap, without excitons, local fields, phonons or spin–orbit coupling", "program": "dft", "known_error": "We have no test on magnets, and in our tests on 54 other crystals with direct gaps over 1.2 eV, it missed the refractive index measured below the gap by 3% on average."}, "notes": ["Spin–orbit coupling, which is left out, splits a partly filled f shell, and may change the gap and this spectrum markedly.", "HSE06 can open a false gap in a magnetic chalcogenide, pnictide or intermetallic compound of V, Cr, Fe, Co or Ni that is really a metal, or make a real gap far too wide: in one of our tests three times the measured one.", "The onsets share the error of HSE06's gap. We have no test on such magnets, and in our tests on four magnetic dioxides of actinides HSE06 missed the measured gap by 0.3 eV on average.", "Coordinates of k are in the reciprocal axes of the conventional cell.", "The remaining notes are on the crystal's structure and ground state.", "A partly filled 5f shell has several states in r²SCAN, and a calculation can end in one that is up to 0.1 eV per atom above the lowest, with another gap and another ranking of the magnetic orders.", "The ground state's moments on neptunium are the spins alone, without the orbital moments that spin–orbit coupling brings. The real moments on neptunium, and their order, may be quite different, or they may vanish.", "r²SCAN puts the filled 5f levels of neptunium too high and the empty ones too low, so the real gap may be much wider than r²SCAN's.", "r²SCAN+rVV10 can choose the wrong magnetic order, or give one to a crystal that really has none."], "caution": "Some of these results are doubtful; see the notes after them.", "values": {"refractive_index_at_long_wavelengths": 2.46, "electronic_permittivity": 6.03, "refractive_index_at_589_nm": 2.93, "refractive_index_at_589_nm_by_polarisation": {"perpendicular to the ab plane": 2.18, "along a": 3.2, "along b": 3.27}, "birefringence_at_long_wavelengths": 0.501, "birefringence_at_589_nm": 1.084, "abbe_number": null, "onset_of_direct_absorption_at_1_per_μm_eV": 1.54, "onset_above_band_gap_eV": 0.05, "onset_of_direct_absorption_at_10_per_μm_eV": 2.15, "direct_absorption_at_589_nm_per_μm": 9.2, "efficiency_of_an_ideal_solar_cell_0.5_μm_thick_by_direct_absorption_percent": 30.5}, "structure": {"cell": {"a": 6.729, "b": 11.522, "c": 7.758, "beta": 106.84}, "sites": [["K", "4g", 0, 0.1686, 0], ["Np", "4h", 0, 0.3335, 0.5], ["V", "2c", 0, 0, 0.5], ["S", "4i", 0.2486, 0, 0.3063], ["S", "8j", 0.2248, 0.1588, 0.6953]], "relaxed_in": "r²SCAN+rVV10", "starting_structure": "a calculated one from the Alexandria database"}, "ground_state": {"method": "r²SCAN+rVV10", "program": "dft", "energy_above_hull_meV_per_atom": 46, "magnetic_order": "ferromagnetic", "kind_of_order_is_decided_in_this_method": false}, "notes_on_the_results": {"notes": ["Every transition is moved up by 1.08 eV, which makes the least direct gap 1.51 eV, as in HSE06. The band gap in HSE06 is 1.49 eV, and without phonons nothing is absorbed between the two.", "The transition across r²SCAN+rVV10's least direct gap, at the zone-boundary point k = (0, 0, 0.5), is forbidden or nearly so: its Kane energy 2|p|²/m is under 0.01 eV. No transition at that point up to 3.0 eV higher has a mean Kane energy of 1 eV.", "Some polarisation reaches 1 per μm at 1.53 eV, and at 1.98 eV all of them do, a spread of 0.45 eV. The first polarisation lies along b and the last perpendicular to the ab plane, 90° apart.", "Up to 9 eV, the mean ε₂, smoothed by 0.1 eV, has peaks of 6.2 at 2.3 eV, 5.2 at 5.0 eV, 5.7 at 5.8 eV and 5.1 at 6.5 eV.", "Light of 589 nm lies above the direct gap, so the index there is the real part of a complex one, which we haven't tested and which can change fast with the wavelength. The mean index doesn't rise from 656 nm to 486, where it is 2.69 and 1.80, so it has no Abbe number.", "Sunlight (AM1.5G) offers 29.4 mA/cm² above the band gap of 1.49 eV, of which a film 500 nm thick on a mirror, with no reflection at its front, absorbs 27.8. With only the radiative loss of a perfect absorber with that gap, a film's efficiency would be 30.5%. That is as uncertain as the absorption near the edge.", "The shift exceeds the gap that it corrects, so the strength of the absorption near the edge is uncertain. Where that absorption is strong, the index is uncertain too, even at long wavelengths. In a magnet one shift for all transitions is crude, and those within an ion's own shell, which colour many such crystals, are missing. With Np, spin–orbit coupling could lower the edge by anything from almost nothing to about 1.2 eV, and no value from this spectrum is corrected for that. If p, d or f levels of Np form a band edge, spin–orbit coupling mixes them, which can brighten a weak or forbidden transition, though not one that parity forbids, and can shrink the spread between polarisations. r²SCAN+rVV10 misplaces the f levels of Np, so the transitions from or to them are unreliable.", "The remaining notes are on the crystal's structure and ground state.", "The magnetic order is undecided, since the lowest states are too close to rank with confidence."]}, "run_times": {"this_property": ["HSE06 single point with band energies, 2 runs (11 atoms, 3×3×3 k-mesh, bands at 5 k-points, spin-polarised): 2.8 to 4.0 min each on 16 vCPUs (Intel Xeon).", "PBEsol+U single point, 2 runs (11 atoms, 12 k-points, spin-polarised): 11 to 28 s each on 4 vCPUs (Intel Xeon).", "PBEsol+U search for the lowest filling of the orbitals (11 atoms, 12 k-points, spin-polarised, light settings): 2.9 min on 4 vCPUs (Intel Xeon).", "r²SCAN+rVV10 single point with independent-particle optics, 2 runs (11 atoms, 192 k-points, spin-polarised): 3.7 min (1 k-point for the optics, 44 empty bands) and 14 min (82 empty bands, k·p interpolation between the k-points) on 16 vCPUs (Intel Xeon).", "Together these used 6.7 vCPU-hours."]}}